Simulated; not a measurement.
{"formula": "Au4In2SnSb", "space_group": "Fmmm", "property": "relaxed structure and formation energy", "method": {"name": "r²SCAN", "program": "dft", "known_error": "On alloys and other crystals with few anions or none in our tests, it missed measured formation enthalpies by 0.05 eV per atom and volumes by 1.5% on average. Its competing phases and elements may have used any of our builds. Put on one zero, their energies agreed within 0.13 meV per atom in nine of ten, but about one magnetic run in fifty ended in another state."}, "notes": ["The values with spin–orbit coupling rest on a further run, with no atom moved. All the others leave it out.", "The hull is built from a list of measured and predicted phases of these elements, in the same method. Most of those were relaxed by a learned potential and then loosely by DFT, which in a few left the potential's cell as it was.", "In our tests the cohesive energies of 22 transition metals missed by 0.4 eV per atom on average, and a compound carries its elements' errors in proportion.", "The states at the Fermi level are averaged over about 0.1 eV.", "A label such as Au1 counts that element's sites, in the structure's order.", "Our list of phases has no other structure of this formula, so none was compared.", "r²SCAN puts grey tin, the reference for Sn, about 0.1 eV per atom too far below white tin, the metal (against the real difference in Mehl et al., arXiv:2010.07168). So a metal's formation energy can be about 0.1 eV too high for each Sn atom, as our fit to measured intermetallics also finds, with a wide scatter. That changes its energy above the hull only where elemental Sn is a competing phase."], "values": {"formation_energy_eV_per_atom": -0.141, "energy_above_hull_meV_per_atom": 50, "cohesive_energy_eV_per_atom": 3.18, "band_gap_eV": 0.0, "states_at_fermi_level_per_eV_per_atom": 0.37, "unenhanced_sommerfeld_coefficient_mJ_per_K2_per_mol_of_atoms": 0.88, "density_g_per_cm3": 11.37, "volume_Å3_per_atom": 22.96, "magnetic_order": "none", "formation_energy_with_spin_orbit_eV_per_atom": -0.136, "band_gap_with_spin_orbit_eV": 0.0, "states_at_fermi_level_with_spin_orbit_per_eV_per_atom": 0.39, "dimensions_of_bonding": 3, "is_polar": false, "nearest_neighbours_Å": {"Au–Sn": 2.82, "Au–In": 2.84, "Au–Sb": 2.84}, "neighbours": {"Au1": "2 Sn at 2.84 Å, 2 Sb at 2.84 Å and 2 In at 2.85 Å", "Au2": "1 Sn at 2.82 Å, 4 In at 2.84 Å and 1 Sb at 2.88 Å", "In": "6 Au (4 at 2.84 and 2 at 2.85 Å) [octahedron, angles 86 to 94°]", "Sn": "6 Au (2 at 2.82 and 4 at 2.84 Å) [octahedron, angles 86 to 94°]", "Sb": "6 Au (4 at 2.84 and 2 at 2.88 Å) [octahedron, angles 86 to 94°]"}, "shortest_distances_of_other_pairs_Å": {"Au–Au": 3.86, "In–In": 3.86, "Sn–Sb": 3.86}, "lowest_mixture_of_other_formulas": [{"formula": "Au2InSb", "space_group": "P-6m2", "share_of_atoms": 0.5, "formation_energy_eV_per_atom": -0.167, "structure_is_by_analogy": true}, {"formula": "Au2InSn", "space_group": "P2_1/m", "share_of_atoms": 0.5, "formation_energy_eV_per_atom": -0.214, "structure_is_from": "Alexandria"}], "energy_above_that_mixture_meV_per_atom": 50}, "structure": {"cell": {"a": 7.723, "b": 8.337, "c": 11.41}, "sites": [["Au", "8e", 0.25, 0.25, 0], ["Au", "8i", 0, 0, 0.2473], ["In", "8f", 0.25, 0.25, 0.25], ["Sn", "4a", 0, 0, 0], ["Sb", "4b", 0, 0, 0.5]], "relaxed_in": "r²SCAN", "before_relaxation": {"source": "a calculated one from the Alexandria database", "space_group": "Fmmm", "cell": {"a": 7.339, "b": 8.964, "c": 11.427}, "sites": [["Au", "8e", 0.25, 0.25, 0], ["Au", "8i", 0, 0, 0.2489], ["In", "8f", 0.25, 0.25, 0.25], ["Sn", "4a", 0, 0, 0], ["Sb", "4b", 0, 0, 0.5]]}}, "notes_on_the_results": {"notes": ["DFT reaches this structure both by itself and after a learned potential has taken the relaxation's first steps. No distortion of lower symmetry was looked for, except any that an order of spins or orbitals brings, so the crystal may be unstable against one.", "The formation energy is relative to fcc Au, tetragonal In, grey Sn and rhombohedral Sb.", "No lower state came from starting with parallel spins."]}, "run_times": {"relaxation_and_ground_state": ["The learned potential PET-MAD, first guess at the structure, which DFT may not use (8 atoms): 19 s on 4 vCPUs (AMD EPYC).", "r²SCAN single point, 6 runs (8 atoms): from 9 s (4×4×4 k-mesh, spin-polarised) to 23 s (576 k-points) on 4 vCPUs (AMD EPYC), summing to 85 s.", "r²SCAN relaxation, 2 runs (8 atoms): 10 s (200 k-points, 5 steps) and 13 s (576 k-points, 4 steps) on 16 vCPUs (AMD EPYC).", "r²SCAN relaxation, 2 runs (8 atoms): 14 s (96 k-points, 3 steps) and 22 s (72 k-points, 6 steps) on 4 vCPUs (AMD EPYC).", "r²SCAN single point with band energies (8 atoms, 245 k-points, bands at 195 k-points): 14 s on 16 vCPUs (AMD EPYC).", "r²SCAN single point with density of states (8 atoms, 5×5×5 k-mesh, 10×10×10 k-mesh for the density of states): 14 s on 16 vCPUs (AMD EPYC).", "r²SCAN+SOC single point with density of states (8 atoms, 5×5×5 k-mesh, 10×10×10 k-mesh for the density of states): 28 s on 16 vCPUs (AMD EPYC).", "Together these used 30 vCPU-minutes."]}}